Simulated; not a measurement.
{"formula": "Ca2Mg5P3N2", "space_group": "I4/mmm", "property": "plasma frequency and Fermi velocity", "method": {"name": "r²SCAN", "program": "The DFT code and BoltzTraP2 26.3.1", "known_error": "In our tests on 28 metals, its plasma frequencies missed the measured ones by 13% in the median and were mostly too high, most of all in the magnets Fe and FeSn, at 1.7 and 2.6 times the measured."}, "notes": ["BoltzTraP2 interpolated the bands from 273 irreducible k-points. The sums over the Fermi surface are at 300 K, without spin–orbit coupling. The plasma frequency is Drude's, unscreened. All electrons are taken to have one mean free path λ, which isn't calculated. Correlations that make electrons heavier are left out."], "values": {"plasma_frequency_eV": 2.07, "rms_fermi_velocity_1e5_m_per_s": 2.85, "resistivity_times_mean_free_path_1e-16_ohm_m2": 34.0, "lowest_plasma_frequency_eV": 1.39, "highest_plasma_frequency_eV": 2.33, "resistivity_times_mean_free_path_along_best_axis_1e-16_ohm_m2": 27.0, "resistivity_times_mean_free_path_along_worst_axis_1e-16_ohm_m2": 70.5}, "structure": {"cell": {"a": 4.161, "c": 23.164}, "sites": [["Ca", "4e", 0, 0, 0.1961], ["Mg", "2a", 0, 0, 0], ["Mg", "8g", 0, 0.5, 0.0922], ["P", "2b", 0, 0, 0.5], ["P", "4e", 0, 0, 0.3251], ["N", "4e", 0, 0, 0.089]], "relaxed_in": "r²SCAN", "starting_structure": "a calculated one from the Alexandria database"}, "ground_state": {"method": "r²SCAN", "program": "dft", "energy_above_hull_meV_per_atom": 98, "magnetic_order": "none"}, "notes_on_the_results": {"notes": ["The plasma frequency is 2.33 eV in the ab plane and 1.39 along c, with a root mean square of 2.07. On their own k-mesh, these sums have 0.34 states per eV and atom at the Fermi level.", "The resistivity times λ is 27.0 × 10⁻¹⁶ Ω m² in the ab plane and 70.5 along c, with a harmonic mean of 34.0."]}, "run_times": {"this_property": ["r²SCAN single point with band energies (12 atoms, 256 k-points, bands at 51 k-points): 15 s on 4 vCPUs (AMD EPYC).", "r²SCAN single point with band energies, 4 runs (12 atoms, 256 k-points): from 8 s (bands at 106 k-points) to 15 s (bands at 320 k-points) on 16 vCPUs (AMD EPYC), summing to 50 s.", "BoltzTraP2, band interpolation and Boltzmann transport, 3 runs (12 atoms, 7 bands): from 2 s (51 irreducible k-points) to 3 s (273 irreducible k-points) on 4 vCPUs (Intel Xeon), summing to 8 s.", "Together these used 15 vCPU-minutes."]}}